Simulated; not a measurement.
{"formula": "Ni3Sn2Se2", "space_group": "R-3m", "property": "band gap", "method": {"name": "HSE06, without phonons or spin–orbit coupling", "program": "dft", "known_error": "In our tests HSE06 closed several narrow gaps, of up to 0.3 eV, and an optical one of 0.75 eV. A zero can also be false where the real crystal has a lower symmetry."}, "notes": ["The calculation keeps the crystal's symmetry, so it could miss a gap that needs orbitals or charges to order, or atoms to pair."], "values": {"band_gap_eV": 0.0, "band_gap_with_spin_orbit_eV": null}, "structure": {"cell": {"a": 5.536, "c": 13.756}, "sites": [["Ni", "9d", 0.5, 0, 0.5], ["Sn", "3a", 0, 0, 0], ["Sn", "3b", 0, 0, 0.5], ["Se", "6c", 0, 0, 0.2848]], "relaxed_in": "r²SCAN", "starting_structure": "a calculated one from the Open Quantum Materials Database"}, "ground_state": {"method": "r²SCAN", "program": "dft", "energy_above_hull_meV_per_atom": 67, "band_gap_eV": 0.0, "band_gap_with_spin_orbit_eV": 0.0, "magnetic_order": "none"}, "notes_on_the_results": {"notes": ["HSE06 with spin–orbit coupling wasn't run, since so plain a metal would have no gap with it either."]}, "run_times": {"this_property": ["HSE06 single point with band energies (7 atoms, 5×5×5 k-mesh, bands at 11 k-points): 29 s on 16 vCPUs (AMD EPYC).", "HSE06 single point (7 atoms, 5×5×5 k-mesh): 16 s on 16 vCPUs (AMD EPYC).", "Together these used 12 vCPU-minutes."]}}